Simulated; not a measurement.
{"formula": "Rb2MnPo2S6", "space_group": "P6_3/mcm", "property": "relaxed structure and formation energy", "method": {"name": "r²SCAN+rVV10", "program": "our DFT code", "known_error": "On compounds with a large volume per atom in our tests, it missed measured formation enthalpies by 0.06 eV per atom and volumes by 1.7% on average."}, "notes": ["DFT took every step of the relaxation. No distortion of lower symmetry was looked for, except any that an order of spins or orbitals brings, so the crystal may be unstable against one.", "The values with spin–orbit coupling rest on a further run, with no atom moved and the spins started along c. All the others leave it out. In our tests on six compounds, our DFT code and VASP differed by 0.01 eV per atom on average in the coupling's effect on the formation energy.", "The hull is built from a list of measured and predicted phases of these elements, in the same method. Most of those were relaxed by a learned potential and then loosely by DFT, which in a few left the potential's cell as it was.", "In our tests the cohesive energies of 22 transition metals missed by 0.4 eV per atom on average, and a compound carries its elements' errors in proportion.", "Without spin–orbit coupling, which lowers free atoms of Tl, Pb, Bi and Po, the cohesive energy is too high.", "The density takes Po's mass number as 209.", "Nearly all the compounds of Po from which the hull is built are copies of like elements' compounds, so a missing competing phase is likelier than usual.", "Polonium has no stable isotope, so this crystal is radioactive.", "Its two gaps alone don't show whether spin–orbit coupling has inverted the bands.", "Without spin–orbit coupling, the gap in r²SCAN+rVV10 of a compound of Pb, Bi or Po can be far wider than the real one, as it is in PbTe and Bi₂Te₃.", "With spin–orbit coupling a gap in r²SCAN+rVV10 is usually too narrow, unless the bands are inverted, so it needn't be nearer the real one than the gap without.", "r²SCAN+rVV10 can choose the wrong magnetic order, or give one to a crystal that really has none."], "caution": "Some of these results are doubtful; see the notes after them.", "structure": {"cell": {"a": 6.727, "c": 15.829}, "sites": [["Rb", "4c", "1/3", "2/3", 0.25], ["Mn", "2b", 0, 0, 0], ["Po", "4d", "1/3", "2/3", 0], ["S", "12k", 0.3194, 0, 0.095]], "relaxed_in": "r²SCAN+rVV10", "before_relaxation": {"source": "a guess, made by putting other elements into another crystal's structure, with its cell estimated from like compounds, by learned potentials and a fit to DFT's volumes", "space_group": "P-3c1", "cell": {"a": 6.926, "c": 15.417}, "sites": [["Rb", "4d", "1/3", "2/3", 0.2076], ["Mn", "2b", 0, 0, 0], ["Po", "4d", "1/3", "2/3", 0.463], ["S", "12g", 0.098, 0.3265, 0.3926]]}}, "values": {"formation_energy_eV_per_atom": -0.714, "energy_above_hull_meV_per_atom": 1, "cohesive_energy_eV_per_atom": 3.3, "band_gap_eV": 1.12, "gap_is_direct": false, "least_direct_gap_eV": 1.14, "density_g_per_cm3": 4.48, "volume_Å3_per_atom": 28.19, "magnetic_order": "ferromagnetic", "kind_of_order_is_decided_in_this_method": false, "net_moment_μB_per_formula_unit": 5.0, "formation_energy_with_spin_orbit_eV_per_atom": -0.637, "band_gap_with_spin_orbit_eV": 0.57, "dimensions_of_bonding": 3, "is_polar": false, "nearest_neighbours_Å": {"Mn–S": 2.62, "Po–S": 2.74, "Rb–S": 3.36}, "neighbours": {"Rb": "6 S at 3.36 Å [distorted RbS₆ trigonal prism]", "Mn": "6 S at 2.62 Å [MnS₆ octahedron]", "Po": "6 S at 2.74 Å [PoS₆ octahedron, angles 85 to 93°]", "S": "1 Mn at 2.62 Å, 2 Po at 2.74 Å and 2 Rb at 3.36 Å"}, "shortest_distances_of_other_pairs_Å": {"Rb–Rb": 3.88, "Mn–Po": 3.88, "Po–Po": 3.88, "Rb–Po": 3.96}, "lowest_mixture_of_other_formulas": [{"formula": "Rb2PoS4", "space_group": "C2/m", "share_of_atoms": 0.636, "formation_energy_eV_per_atom": -0.777, "structure_is_by_analogy": true}, {"formula": "MnS2", "space_group": "P-3m1", "share_of_atoms": 0.273, "formation_energy_eV_per_atom": -0.8, "structure_is_by_analogy": true}, {"formula": "Po", "space_group": "P3_221", "share_of_atoms": 0.091, "formation_energy_eV_per_atom": -0.024, "lies_below_the_elements_reference": true, "structure_is_by_analogy": true}], "energy_above_that_mixture_meV_per_atom": 1}, "notes_on_the_results": {"notes": ["Another state ties with parallel spins, which are shown by convention.", "The lowest orders that were compared lie within 1 meV per magnetic atom of each other, so in this method the crystal would order only below about 10 K, if at all, unless other pairs of spins couple more strongly.", "The crystal's relaxation began in space group P-3c1 with 22 atoms in the primitive cell, and ended within 0.03 Å of the higher symmetry of space group P6_3/mcm.", "Through its 6 S, Mn shares edges with 6 Po. Through its 6 S, Po shares edges with 3 Mn and 3 Po. That count leaves out Rb.", "The formation energy is relative to bcc Rb, antiferromagnetic δ-Mn (lower in r²SCAN+rVV10 than its usual form), simple cubic Po and orthorhombic S₈.", "No other structure of this formula was found to lie lower.", "The magnetic order is undecided, since the lowest states are too close to rank with confidence.", "The gap depends on the order: in r²SCAN+rVV10 and on the same k-points, another state, with opposed spins and no net moment, has a gap that is 0.08 eV wider.", "The band gap is indirect, from a point near k = (0.13, 0.13, 0) to Γ. At their nearest, the two edges' k-points lie 0.24 Å⁻¹ apart. Both edges of the gap belong to the majority spin. The least direct gap within one spin lies at Γ. Here k is in the reciprocal axes of the conventional cell."]}, "run_times": {"relaxation_and_ground_state": ["Our DFT code, r²SCAN+rVV10 single point, 7 runs (spin-polarised): from 14 s (22 atoms, 36 k-points, light settings) to 64 s (44 atoms, 16 k-points, light settings) on 16 vCPUs (Intel Xeon), summing to 4.5 min.", "Our DFT code, r²SCAN+rVV10 single point, 3 runs (22 atoms, spin-polarised, light settings): from 35 s (9 k-points) to 51 s (18 k-points) on 4 vCPUs (Intel Xeon), summing to 2.1 min.", "Our DFT code, r²SCAN+rVV10 relaxation, 7 runs (spin-polarised): from 2.0 min (22 atoms, 36 k-points, 7 steps) to 22 min (44 atoms, 10 k-points, 16 steps) on 16 vCPUs (Intel Xeon), summing to 59 min.", "Our DFT code, r²SCAN+rVV10 single point with band energies, 4 runs (22 atoms, spin-polarised): from 21 s (9 k-points, bands at 12 k-points) to 75 s (72 k-points, bands at 15 k-points) on 16 vCPUs, summing to 3.4 min.", "Our DFT code, r²SCAN+rVV10+SOC single point with band energies, 2 runs (22 atoms, 9 k-points): 3.0 min (bands at 12 k-points) and 23 min (with a search for the band edges over many further k-points) on 16 vCPUs (Intel Xeon).", "Together these used 25 vCPU-hours."]}}